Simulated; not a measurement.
{"formula": "Ce2Ni5C3", "space_group": "P4/mbm", "property": "magnetic moments under pressure", "method": {"name": "r²SCAN, from cells of slightly less and more volume with the shape and atoms relaxed, at 0 K", "program": "dft", "known_error": "In our tests of r²SCAN on three strongly magnetic metals, the net moment's fall with pressure was within 12% of the measured one in two of them, but three times too small in YFe₂, and in 29 crystals whose d ln m/d ln V was 1 or more, another meta-GGA found no magnetic order in half, and typically differed by a factor of two in the rest."}, "notes": ["The remaining notes are on the crystal's structure and ground state.", "r²SCAN leaves the 4f electron of trivalent Ce at the Fermi level, which can make an insulator a metal. A partly filled 4f shell has several states in r²SCAN, and a calculation can end in one that is up to 0.1 eV per atom above the lowest.", "r²SCAN can give a metal moments that are too large, or that the real one lacks, and can choose the wrong order."], "caution": "The crystal's structure or ground state is in some doubt; see the notes after the results.", "values": {"log_moment_slope_with_log_volume": 1.52, "hydrostatic_bulk_modulus_GPa": 146}, "structure": {"cell": {"a": 8.229, "c": 3.951}, "sites": [["Ce", "4g", 0.1602, 0.6602, 0], ["Ni", "2a", 0, 0, 0], ["Ni", "8j", 0.0765, 0.2122, 0.5], ["C", "2b", 0, 0, 0.5], ["C", "4h", 0.4416, 0.9416, 0.5]], "relaxed_in": "r²SCAN", "starting_structure": "a calculated one from the Materials Project"}, "ground_state": {"method": "r²SCAN", "program": "dft", "energy_above_hull_meV_per_atom": 0, "magnetic_order": "ferromagnetic", "kind_of_order_is_decided_in_this_method": false}, "notes_on_the_results": {"notes": ["With 2% less and more volume (steps of 0.02 in ln V), and the shape and atoms relaxed, in the same magnetic order, the pressure changes by +3.06 and −2.79 GPa, which is a bulk modulus of 146 GPa. Each 1% of volume changes a by 0.24% and c by 0.52%.", "The integral of the spin density's size, which is 0.21 μB per atom, changes by −3.01% when squeezed and by +3.06% when stretched, so d ln m/d ln V is 1.52. The net moment changes by −0.025 and +0.021 μB per formula unit.", "The remaining notes are on the crystal's structure and ground state.", "The magnetic order is undecided, since the lowest states are too close to rank with confidence."]}, "run_times": {"this_property": ["r²SCAN relaxation in a fixed cell, 6 runs (40 atoms, 180 k-points, spin-polarised): from 14 min to 29 min (both of those: 5 steps) on 16 vCPUs (AMD EPYC), summing to 2.0 h."]}}